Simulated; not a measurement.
{"formula": "Ti3FeN", "space_group": "Cmcm", "property": "orbital make-up of the electronic states", "method": {"name": "r²SCAN, with Löwdin's projections of the states", "program": "our DFT code", "known_error": "In our tests on 61 crystals, our DFT code and VASP agreed within 0.05 eV on a centre and 1 point on a share nine times in ten, but another choice of orbitals often changes a share by 10 to 60% of itself, and typically moves a centre by 0.1 eV, or by 0.3 for an early metal's d and 0.7 for a metal's p."}, "notes": ["Our DFT code projects the states on free atoms' orbitals, made orthogonal by Löwdin's method, and our own script averages over energy, so counts and shares are approximate.", "A shell's centre is the mean energy of the middle 80% of its filled states, over all its element's atoms, and its marks are the means around their 10% and 90% points. Its count includes its share of the bonds, so a formally empty shell has one too.", "What a shell has below the lowest energy that is counted, as in the 2s bands of N, O and F, is left out, so its count can be short.", "Energies are from the Fermi level, and states are counted down to −12 eV. A shell may have gaps between its marks, so its centre is a mean and needn't be a level. Weight in a distant band can pull a mark far out, and the centre too.", "Densities of states are of both spins, and are converged to about 5%, except beside narrow peaks and in dips. Those at the Fermi level are averaged over about 0.1 eV, so beside a steep edge they take in its tail.", "The rest of the states lies in shells that aren't named, such as most elements' outer s, or in no orbital, as between the atoms. Most metals' empty p shells aren't projected on, so their neighbours' counts and shares take in part of that weight.", "The remaining notes are on the crystal's structure and ground state.", "r²SCAN can give a metal moments that are too large, or that the real one lacks, and can choose the wrong order."], "values": {"filled_shells": {"Ti 3d": {"electrons_per_atom": 2.8, "centre_eV": -1.91, "lower_mark_eV": -5.0, "upper_mark_eV": -0.3}, "Fe 3d": {"electrons_per_atom": 6.9, "centre_eV": -1.82, "lower_mark_eV": -2.7, "upper_mark_eV": -0.7}, "N 2p": {"electrons_per_atom": 4.2, "centre_eV": -5.02, "lower_mark_eV": -6.0, "upper_mark_eV": -3.1}}, "states_at_the_fermi_level_per_eV_per_atom": 0.46, "mean_states_per_eV_per_atom_in_ranges_from_the_fermi_level": {"−1.5 to 0 eV": 1.0, "−0.3 to 0 eV": 0.73, "0 to 0.3 eV": 0.5, "0 to 1.5 eV": 0.74}, "shares_at_the_fermi_level_percent": {"Ti 3d": 67, "Fe 3d": 19, "N 2p": 1, "the rest": 12}, "states_at_the_fermi_level_per_eV_per_atom_of_its_element": {"Ti 3d": 0.51, "Fe 3d": 0.44, "N 2p": 0.032}}, "structure": {"cell": {"a": 3, "b": 10.427, "c": 8.077}, "sites": [["Ti", "4c", 0, 0.0599, 0.25], ["Ti", "8f", 0, 0.3677, 0.0594], ["Fe", "4c", 0, 0.7438, 0.25], ["N", "4a", 0, 0, 0]], "relaxed_in": "r²SCAN", "starting_structure": "a calculated one from the Open Quantum Materials Database"}, "ground_state": {"method": "r²SCAN", "program": "our DFT code", "energy_above_hull_meV_per_atom": 84, "magnetic_order": "antiferromagnetic"}, "notes_on_the_results": {"notes": ["Within 1.5 eV of the Fermi level the density of states, per eV and atom and averaged over about 0.1 eV, is highest (1.43) at −1.30 eV. It stays above half of that from −1.88 to −0.78 eV, which reaches beyond those 1.5 eV. Within 1.5 eV of the Fermi level it is lowest (0.44) at +0.30 eV."]}, "run_times": {"this_property": ["Our DFT code, r²SCAN single point with density of states (20 atoms, 210 k-points, 1,248-point k-mesh for the density of states, spin-polarised): 2.5 min on 16 vCPUs (AMD EPYC)."]}}